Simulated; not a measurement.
{"formula": "Sr2NiPtAl4", "space_group": "Amm2", "property": "plasma frequency and Fermi velocity", "method": {"name": "r²SCAN", "program": "The DFT code and BoltzTraP2 26.3.1", "known_error": "In our tests on 28 metals, its plasma frequencies missed the measured ones by 13% in the median and were mostly too high, most of all in the magnets Fe and FeSn, at 1.7 and 2.6 times the measured."}, "notes": ["BoltzTraP2 interpolated the bands from 1400 irreducible k-points. The sums over the Fermi surface are at 300 K, without spin–orbit coupling. The plasma frequency is Drude's, unscreened. All electrons are taken to have one mean free path λ, which isn't calculated. Correlations that make electrons heavier are left out."], "structure": {"cell": {"a": 7.269, "b": 4.159, "c": 11.443}, "sites": [["Sr", "2a", 0, 0, 0], ["Sr", "2b", 0.5, 0, 0.0909], ["Ni", "2a", 0, 0, 0.2656], ["Pt", "2b", 0.5, 0, 0.8213], ["Al", "4c", 0.1805, 0, 0.7264], ["Al", "4c", 0.3023, 0, 0.3591]], "relaxed_in": "r²SCAN", "starting_structure": "a calculated one from the Open Quantum Materials Database"}, "values": {"plasma_frequency_eV": 3.9, "rms_fermi_velocity_1e5_m_per_s": 5.16, "resistivity_times_mean_free_path_1e-16_ohm_m2": 17.9, "lowest_plasma_frequency_eV": 3.29, "highest_plasma_frequency_eV": 4.51, "resistivity_times_mean_free_path_along_best_axis_1e-16_ohm_m2": 14.1, "resistivity_times_mean_free_path_along_worst_axis_1e-16_ohm_m2": 21.9}, "ground_state": {"method": "r²SCAN", "program": "dft", "energy_above_hull_meV_per_atom": 16, "magnetic_order": "none"}, "notes_on_the_results": {"notes": ["The plasma frequency is 4.51 eV along b, 3.82 along a and 3.29 along c, with a root mean square of 3.90. On their own k-mesh, these sums have 0.47 states per eV and atom at the Fermi level.", "The resistivity times λ is 14.1 × 10⁻¹⁶ Ω m² along b, 19.5 along a and 21.9 along c, with a harmonic mean of 17.9."]}, "run_times": {"this_property": ["r²SCAN single point with band energies (8 atoms, 300 k-points, bands at 99 k-points): 28 s on 4 vCPUs (AMD EPYC).", "r²SCAN single point with band energies, 6 runs (8 atoms, 300 k-points): from 10 s (bands at 228 k-points) to 32 s (bands at 1,400 k-points) on 16 vCPUs (AMD EPYC), summing to 1.7 min.", "BoltzTraP2, band interpolation and Boltzmann transport, 4 runs (8 atoms, 5 bands): from 6 s (99 irreducible k-points) to 17 s (1,400 irreducible k-points) on 4 vCPUs (AMD EPYC), summing to 37 s.", "Together these used 31 vCPU-minutes."]}}